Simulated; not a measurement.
{"formula": "Li4Ca2MgSi2N6", "space_group": "C2/m", "property": "point defect", "of": {"defect": "Al on Si's site"}, "method": {"name": "r²SCAN supercell at one k-point, searched from several starting structures in PBEsol, corrected for its size, and set against HSE06's band edges", "program": "VASP 6.6.1, with our DFT code for the band edges and the permittivity, and pydefect 0.10.1 for the correction", "known_error": "Twenty-four acceptors' levels were 0.26 eV from measured ones on average, and mostly too deep, and localised holes were up to 0.8 eV too deep; formation energies were 0.5 eV off for Schottky and Frenkel pairs, nearly all in halides, and a like calculation of neutral oxygen vacancies was 0.8 eV off."}, "notes": ["Charges from +1 to −1 were calculated, in a supercell of 90 atoms whose images lie 9.8 Å apart. There, at one mean-value k-point, away from Γ, VASP relaxed nine defect structures with PBEsol, and then, with r²SCAN, the best at each charge that the defect held. A relaxation stops, often at its first step in the second functional, once it is predicted to gain under 4 meV more in the first or 8 meV in the second, and that gain is counted. One that runs out of steps may have up to 50 meV left. The size correction (after Kumagai and Oba) uses a static permittivity of 10 to 31 by axis.", "The remaining notes are on the crystal's structure and ground state.", "The gap in r²SCAN is typically 20 to 30% too narrow, by our tests."], "caution": "Some of these results are doubtful; see the notes after them.", "values": {"host_band_gap_eV": 4.59, "stable_charges": [0, -1], "further_charges_may_be_stable": true, "transition_levels": [{"charges": "0/-1", "above_valence_band_eV": 0.94, "below_conduction_band_eV": 3.65, "kind": "hole localised at the defect"}], "formation_energy_with_fermi_level_at_valence_band_top_eV": {"+1": 1.94, "0": 1.48, "-1": 2.42}, "formation_energy_with_fermi_level_in_mid_gap_eV": 0.13, "growth_for_these_energies": {"favours_the_defect": "most", "chemical_potentials_from_elements_at_0_K_eV": {"Al": -2.56, "Si": -2.98}, "in_equilibrium_with": ["N₂ gas at 1000 K and 1 bar", "solid Li₄Ca₃Si₂N₆ from the Materials Project", "solid CaMg₃SiN₄ from the Materials Project", "solid Li₃AlN₂ from the Materials Project", "solid LiMgN from the Materials Project"]}, "unpaired_electrons": {"0": 1, "-1": 0}, "capture_of_a_carrier": {"charge_before": 0, "captures": "electron", "zero_phonon_line_eV": 3.65, "relaxation_energy_eV": 0.78, "mean_phonon_energy_meV": 69, "huang_rhys_factor": 11.3, "classical_barrier_to_nonradiative_capture_eV": 2.65, "emission_peak_if_radiative_eV": 2.87, "emission_width_at_300_K_eV": 0.59}}, "structure": {"cell": {"a": 5.876, "b": 9.774, "c": 5.597, "beta": 94.88}, "sites": [["Li", "8j", 0.1611, 0.1711, 0.6244], ["Ca", "4g", 0, 0.3221, 0], ["Mg", "2a", 0, 0, 0], ["Si", "4i", 0.3213, 0, 0.3674], ["N", "4i", 0.378, 0, 0.6873], ["N", "8j", 0.1776, 0.1442, 0.2521]], "relaxed_in": "r²SCAN", "starting_structure": "a calculated one from the Materials Project"}, "ground_state": {"method": "r²SCAN", "program": "our DFT code", "energy_above_hull_meV_per_atom": 0, "magnetic_order": "none"}, "notes_on_the_results": {"notes": ["Aligned by the mean electrostatic potential, HSE06's valence-band top lies 0.61 eV below r²SCAN's, and its conduction-band bottom 0.18 eV above r²SCAN's, whose gap is 3.80 eV with the supercell's settings. Unless it is said below, a deep level stays put while those edges move, so its depth changes by that edge's shift.", "At the level (0/−1) the hole is localised on a pair of N that were 2.99 Å apart. Its energy is taken from the orbital that it empties, in the distorted cell with that orbital filled, since r²SCAN would spread it out, and moves with the valence-band top from r²SCAN to HSE06. It isn't known whether the defect can turn positive, since no starting structure put a second hole into the first one's distortion.", "At a charge of −1, it has 4 N at 1.85 to 1.96 Å, where Si had 4 N at 1.74 to 1.82 Å. At a charge of 0 the defect has the localised hole. It is shared by two N, which close from 2.99 to 2.81 Å and hold 39% and 37% of its orbital.", "At a charge of +1 it or the atoms near it can rearrange, but the best such structure that was found misses being stable by 0.46 eV where it comes nearest: it has 4 N at 1.80 to 1.84 Å, where Si had 4 N at 1.74 to 1.82 Å, and lies 0.3 Å off the site.", "At a charge of 0 the defect can capture an electron from the conduction-band bottom, which frees 3.65 eV. The atoms then move, by 1.5 amu^½ Å in mass-weighted distance, and give 0.78 eV to phonons, so the emission peaks at 2.87 eV. Of that relaxation, 0.29 eV is the correction for the cell's size, mostly for the ions' polarisation beyond it. The motion and its forces are only those within the cell. By the forces that set off that motion, the phonons' mean energy is 69 meV, and so the Huang–Rhys factor is 11. That makes the band 0.55 eV wide at half its height in the cold, and 0.59 eV at 300 K. The two states' parabolas cross 2.7 eV up, which is the classical barrier to capture without light. Any error in HSE06's gap passes into these energies. Stiff modes rule the phonons' mean energy, so the Huang–Rhys factor is a lower bound. In our tests in GaN, this method's emission peaks were 0.15 to 0.9 eV too low.", "By this method a hole also traps itself in the perfect crystal, by 0.39 eV, so no more than the rest of its depth binds it to the defect.", "N₂ is taken as no richer than at 1000 K and 1 bar, and all else is at 0 K. With the Fermi level less than 2.17 eV below the conduction-band bottom its energy is below zero, so it would form until it had pushed the Fermi level back.", "Only the nearest neighbours are listed, so longer bonds may be left out. HSE06 often makes so wide a gap too narrow, by a few tenths of an eV or, in the widest, by over 2 eV, so levels may lie further from one edge or both than is given, and one just inside the true gap may be missed. The edges' error also passes into the formation energies of charged states, and of those with a shallow or localised carrier."]}, "run_times": {"this_property": ["Our DFT code, r²SCAN single point (15 atoms, 60 k-points): 8 s on 4 vCPUs (AMD EPYC).", "Our DFT code, HSE06 single point with band energies (15 atoms, 36 k-points, bands at 5 k-points): 34 s on 16 vCPUs (AMD EPYC).", "Our DFT code, r²SCAN single point with band energies (15 atoms, 126 k-points, bands at 4 k-points): 12 s on 4 vCPUs (AMD EPYC).", "Our DFT code, r²SCAN DFPT Γ-point phonons, permittivity and Born charges with their ground state (15 atoms, 60 k-points, further k-points of its own for the field's response): 26 s on 16 vCPUs (AMD EPYC).", "Our DFT code, r²SCAN DFPT Γ-point phonons with their ground state (15 atoms, 240 k-points): 39 s on 16 vCPUs (AMD EPYC).", "pydefect, finite-size charge corrections, 14 runs: 2 to 4 s each on 4 vCPUs (Intel Xeon), summing to 31 s.", "Its runs, timed or not, include those on the perfect crystal, and any on an element, but not those behind its hull of competing phases."]}}